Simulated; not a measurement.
{"formula": "Ti3PdZn4", "space_group": "P4/mmm", "property": "orbital make-up of the electronic states", "method": {"name": "r²SCAN, with Löwdin's projections of the states", "program": "our DFT code", "known_error": "In our tests on 61 crystals, our DFT code and VASP agreed within 0.05 eV on a centre and 1 point on a share nine times in ten, but another choice of orbitals often changes a share by 10 to 60% of itself, and typically moves a centre by 0.1 eV, or by 0.3 for an early metal's d and 0.7 for a metal's p."}, "notes": ["Our DFT code projects the states on free atoms' orbitals, made orthogonal by Löwdin's method, and our own script averages over energy, so counts and shares are approximate.", "A shell's centre is the mean energy of the middle 80% of its filled states, over all its element's atoms, and its marks are the means around their 10% and 90% points. Its count includes its share of the bonds, so a formally empty shell has one too.", "In our tests against measurement (in arXiv:1505.05245 and arXiv:2007.11150), r²SCAN put the d states of Zn and Cd 1.6 to 3.2 eV too high.", "Energies are from the Fermi level, and states are counted down to −12 eV, or −17 for Ti 3d and Zn 3d. A shell may have gaps between its marks, so its centre is a mean and needn't be a level. Weight in a distant band can pull a mark far out, and the centre too.", "Densities of states are of both spins, and are converged to about 5%, except beside narrow peaks and in dips. Those at the Fermi level are averaged over about 0.1 eV, so beside a steep edge they take in its tail.", "The rest of the states lies in shells that aren't named, such as most elements' outer s, or in no orbital, as between the atoms. Most metals' empty p shells aren't projected on, so their neighbours' counts and shares take in part of that weight.", "The remaining notes are on the crystal's structure and ground state.", "r²SCAN can give a metal moments that are too large, or that the real one lacks, and can choose the wrong order."], "caution": "The crystal's structure or ground state is in some doubt; see the notes after the results.", "values": {"filled_shells": {"Ti 3d": {"electrons_per_atom": 3.2, "centre_eV": -1.56, "lower_mark_eV": -4.7, "upper_mark_eV": -0.3}, "Pd 4d": {"electrons_per_atom": 9.6, "centre_eV": -3.25, "lower_mark_eV": -5.4, "upper_mark_eV": -1.8}, "Zn 3d": {"electrons_per_atom": 9.9, "centre_eV": -7.44, "lower_mark_eV": -7.7, "upper_mark_eV": -7.1}}, "states_at_the_fermi_level_per_eV_per_atom": 0.39, "mean_states_per_eV_per_atom_in_ranges_from_the_fermi_level": {"−1.5 to 0 eV": 0.67, "−0.3 to 0 eV": 0.42, "0 to 0.3 eV": 0.51, "0 to 1.5 eV": 0.88}, "shares_at_the_fermi_level_percent": {"Ti 3d": 73, "Pd 4d": 6, "Zn 3d": 1, "the rest": 20}, "states_at_the_fermi_level_per_eV_per_atom_of_its_element": {"Ti 3d": 0.77, "Pd 4d": 0.17, "Zn 3d": 0.011}}, "structure": {"cell": {"a": 3.099, "c": 12.523}, "sites": [["Ti", "1a", 0, 0, 0], ["Ti", "2g", 0, 0, 0.2543], ["Pd", "1b", 0, 0, 0.5], ["Zn", "2h", 0.5, 0.5, 0.1249], ["Zn", "2h", 0.5, 0.5, 0.3865]], "relaxed_in": "r²SCAN", "starting_structure": "a calculated one from the Alexandria database"}, "ground_state": {"method": "r²SCAN", "program": "our DFT code", "energy_above_hull_meV_per_atom": 71, "magnetic_order": "antiferromagnetic", "kind_of_order_is_decided_in_this_method": false}, "notes_on_the_results": {"notes": ["Within 1.5 eV of the Fermi level the density of states, per eV and atom and averaged over about 0.1 eV, is highest (1.14) at the upper end of that range. Within 1.5 eV of the Fermi level it is lowest (0.38) at −0.10 eV.", "The remaining notes are on the crystal's structure and ground state.", "Started from a learned potential's guess instead, DFT relaxes the crystal into another form, with space group P4/mmm and 15.07 Å³ per atom, which is 15 meV per atom lower, and which the energy above the hull doesn't count."]}, "run_times": {"this_property": ["Our DFT code, r²SCAN single point with density of states (16 atoms, 363 k-points, 1,323-point k-mesh for the density of states, spin-polarised): 78 s on 16 vCPUs (AMD EPYC)."]}}